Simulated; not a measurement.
{"formula": "Cs2PaCl6", "space_group": "P-3m1", "property": "band gap", "method": {"name": "HSE06, without phonons or spin–orbit coupling", "program": "dft", "known_error": "We have no test on such magnets, and in our tests on four magnetic dioxides of actinides HSE06 missed the measured gap by 0.3 eV on average."}, "notes": ["Spin–orbit coupling, which is left out, splits a partly filled f shell, and may change this gap markedly.", "The remaining notes are on the crystal's structure and ground state.", "Few compounds of Pa have been made, so a missing competing phase is likelier than usual.", "A partly filled 5f shell has several states in r²SCAN, and a calculation can end in one that is up to 0.1 eV per atom above the lowest, with another gap and another ranking of the magnetic orders.", "r²SCAN puts the filled 5f levels of protactinium too high and the empty ones too low, so the real gap may be much wider than r²SCAN's, as it was by 1.5 to 2 eV in our tests of three dioxides.", "r²SCAN+rVV10 can choose the wrong magnetic order, or give one to a crystal that really has none."], "caution": "The crystal's structure or ground state is in some doubt; see the notes after the results.", "values": {"band_gap_eV": 3.39, "gap_type": "direct", "valence_top_at": "M", "conduction_bottom_at": "M", "least_direct_gap_eV": 3.39, "band_gap_with_spin_orbit_eV": null}, "structure": {"cell": {"a": 7.47, "c": 5.975}, "sites": [["Cs", "2d", "1/3", "2/3", 0.2631], ["Pa", "1a", 0, 0, 0], ["Cl", "6i", 0.1703, 0.8297, 0.7555]], "relaxed_in": "r²SCAN+rVV10", "starting_structure": "a calculated one, made by putting other elements into a structure from the Materials Project or the Crystallography Open Database and relaxing it with the learned potential PET-OMat"}, "ground_state": {"method": "r²SCAN+rVV10", "program": "dft", "energy_above_hull_meV_per_atom": 0, "band_gap_eV": 1.28, "band_gap_with_spin_orbit_eV": 1.06, "magnetic_order": "ferromagnetic", "kind_of_order_is_decided_in_this_method": false}, "notes_on_the_results": {"notes": ["Both edges belong to the majority spin.", "The valence bands are as high at K, to within 0.01 eV.", "HSE06 with spin–orbit coupling isn't set up here for magnets. The change that the coupling makes in r²SCAN+rVV10 would leave a gap of 3.17 eV, but what it does to this partly filled shell there needn't hold in HSE06.", "The remaining notes are on the crystal's structure and ground state.", "The ground state's moments on protactinium are the spins alone, without the orbital moments that spin–orbit coupling brings. The real moments on protactinium, and their order, may be quite different, or they may vanish.", "The magnetic order is undecided, since the lowest states are too close to rank with confidence."]}, "run_times": {"this_property": ["HSE06 single point with band energies, 2 runs (9 atoms, 36 k-points, bands at 2 k-points, spin-polarised): 50 s to 2.1 min each on 16 vCPUs.", "PBEsol+U single point, 2 runs (9 atoms, 9 k-points, spin-polarised): 7 to 9 s each on 4 vCPUs (Intel Xeon).", "PBEsol+U search for the lowest filling of the orbitals (9 atoms, 9 k-points, spin-polarised, light settings): 4 s on 4 vCPUs (Intel Xeon).", "Together these used 49 vCPU-minutes."]}}